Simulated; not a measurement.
{"formula": "La5Ta2O12", "space_group": "C2/m", "property": "dielectric response", "method": {"name": "r²SCAN finite displacements for the vibrations and the Born charges, by forces and Berry phases, and HSE06 perturbation theory for the electronic permittivity, at 0 K, in its magnetic order and averaged over that order's domains", "program": "dft", "known_error": "In our tests of this method on magnetic insulators in which HSE06 gave a value, most of them with a U, the electronic permittivity was typically 5% from the measured one (12 crystals, whose mean errors reached 10%), and the static one typically 7% (15, many measured at room temperature, whose mean errors reached 21%), but no tested crystal had a moment on a 4d or 5d metal."}, "notes": ["Perturbation theory here doesn't take r²SCAN with spin, so the electronic permittivity is HSE06's, on the same structure.", "The indices and the reflectance, at normal incidence, hold well below the gap and above the vibrations, and the polarisability is by Clausius and Mossotti's relation. A single permittivity is a mean over directions, and the single index and the reflectance follow from the mean electronic permittivity. The principal indices are listed lowest first, and the birefringence is their spread.", "Tensors have x along a and y in the plane of a and b, and a Born tensor is that of the atom at its site's listed position, with a row for each direction of the field. An element's sites are numbered in the structure's order.", "The listed frequencies are harmonic, at Γ and transverse, with each degenerate set given once. Stability away from Γ wasn't calculated.", "The values leave out spin–orbit coupling.", "The remaining notes are on the crystal's structure and ground state.", "r²SCAN can choose the wrong magnetic order, or give one to a crystal that really has none."], "caution": "Some of these results are doubtful; see the notes after them.", "structure": {"cell": {"a": 12.987, "b": 6.112, "c": 7.847, "beta": 107.43}, "sites": [["La", "2a", 0, 0, 0], ["La", "4i", 0.3073, 0, 0.1406], ["La", "4i", 0.3076, 0, 0.6685], ["Ta", "4h", 0, 0.2348, 0.5], ["O", "4i", 0.0014, 0, 0.6844], ["O", "4i", 0.4989, 0, 0.6717], ["O", "8j", 0.156, 0.2494, 0.0788], ["O", "8j", 0.1577, 0.2606, 0.5777]], "relaxed_in": "r²SCAN", "starting_structure": "a calculated one from the Alexandria database"}, "values": {"static_permittivity": 18.5, "electronic_permittivity": 4.51, "ionic_permittivity": 13.9, "refractive_index": 2.12, "principal_refractive_indices": [1.949, 2.023, 2.378], "birefringence": 0.429, "reflectance_below_the_gap": 0.13, "electronic_polarisability_Å3_per_formula_unit": 38.3, "static_permittivity_tensor": [[18.3, 0, 1.0], [0, 21.6, 0], [1.0, 0, 15.4]], "electronic_permittivity_tensor": [[4.06, 0, 0.08], [0, 5.65, 0], [0.08, 0, 3.83]], "born_charges_e": [{"site": "La1", "mean": 4.43, "tensor": [[5.06, 0, 0.18], [0, 3.62, 0], [0.15, 0, 4.6]]}, {"site": "La2", "mean": 4.0, "tensor": [[3.57, 0, 0.45], [0, 4.14, 0], [0.23, 0, 4.3]]}, {"site": "La3", "mean": 4.23, "tensor": [[4.6, 0, -0.48], [0, 4.08, 0], [-0.33, 0, 4.02]]}, {"site": "Ta", "mean": 4.83, "tensor": [[5.81, 0, 0.79], [0, 5.24, 0], [0.87, 0, 3.45]]}, {"site": "O1", "mean": -1.57, "tensor": [[-1.27, 0, 0.58], [0, -0.5, 0], [0.57, 0, -2.95]]}, {"site": "O2", "mean": -3.1, "tensor": [[-2.61, 0, -0.13], [0, -4.7, 0], [-0.14, 0, -2.01]]}, {"site": "O3", "mean": -2.68, "tensor": [[-2.58, -0.17, -0.07], [-0.23, -2.92, -0.15], [0.01, -0.12, -2.52]]}, {"site": "O4", "mean": -2.63, "tensor": [[-3.73, 0.14, -0.58], [-0.38, -2.11, -0.06], [-0.65, 0.08, -2.04]]}], "infrared_active_frequencies_cm-1": [74, 87, 116, 118, 127, 133, 156, 166, 198, 239, 245, 255, 269, 272, 274, 285, 302, 340, 353, 393, 395, 408, 440, 513, 560, 586, 637], "permittivity_that_each_adds": [0.02, 0.22, 0.24, 0.22, 0.49, 0.08, 0.33, 0.57, 1.71, 2.5, 0.81, 0.15, 0.21, 1.93, 0.79, 0.97, 0.0, 0.96, 0.14, 0.52, 0.1, 0.28, 0.18, 0.18, 0.14, 0.18, 0.04], "other_optical_frequencies_cm-1": [93, 106, 120, 134, 141, 152, 180, 204, 209, 219, 223, 268, 307, 309, 318, 330, 335, 376, 390, 413, 439, 455, 467, 500, 520, 616, 725], "highest_polar_longitudinal_frequency_cm-1": 696}, "ground_state": {"method": "r²SCAN", "program": "dft", "energy_above_hull_meV_per_atom": 38, "magnetic_order": "antiferromagnetic"}, "notes_on_the_results": {"notes": ["Of the 13.9 that the ions add to the mean permittivity, 2.50 comes from the vibration at 239 cm⁻¹ (kinetic energy 86% O), 1.93 from that at 272 cm⁻¹ (86% O) and 1.71 from that at 198 cm⁻¹ (77% La and 20% O). The lowest vibration that adds 0.1 or more is at 87 cm⁻¹ (70% La and 25% Ta), and adds 0.22. The polar vibrations' mean frequency, weighted by what each adds and taken over inverse squares, is 214 cm⁻¹.", "The lowest optical vibration's kinetic energy is 56% Ta and 37% La, and the highest one's 100% O.", "Where the gap without exact exchange is narrow or closed, as it is here, HSE06's electronic permittivity can be far off.", "The structure's symmetry forbids piezoelectricity.", "For comparison, the crystal was relaxed again and calculated wholly in PBEsol, with a U of 2.5 eV on Ta. Its volume there is 2.0% smaller. That gives a mean electronic permittivity of 5.38 and a static one of 19.3, with the lowest vibration at 75 cm⁻¹. That relaxation, and any run in PBEsol with phonons or Berry phases, count in this record's times, but not in its values.", "The remaining notes are on the crystal's structure and ground state.", "Where a spin is spread over several atoms, as here, the gap in r²SCAN was typically about half of HSE06's in our tests."]}, "run_times": {"this_property": ["r²SCAN finite-difference Γ-point phonons with their ground state (38 atoms, 48 k-points, spin-polarised): 2.2 h on 16 vCPUs (AMD EPYC).", "r²SCAN single point with Berry-phase polarisation, 58 runs (38 atoms, 96 k-points, spin-polarised): 8.6 to 13 min each on 16 vCPUs, summing to 9.9 h.", "HSE06 single point (38 atoms, 18 k-points, spin-polarised): 95 s on 16 vCPUs (AMD EPYC).", "HSE06 DFPT permittivity and Born charges with their ground state (38 atoms, 18 k-points, spin-polarised): 81 min on 32 vCPUs (AMD EPYC).", "PBEsol+U single point, 2 runs (38 atoms, spin-polarised): 10 s (18 k-points) and 36 s (72 k-points) on 16 vCPUs (AMD EPYC).", "PBEsol+U relaxation (38 atoms, 18 k-points, spin-polarised, 7 steps): 24 s on 16 vCPUs (AMD EPYC).", "PBEsol+U single point with band energies, 2 runs (38 atoms, 72 k-points, spin-polarised): 84 s (bands at 61 k-points) and 85 s (bands at 86 k-points) on 16 vCPUs (AMD EPYC).", "PBEsol+U DFPT Γ-point phonons, permittivity and Born charges with their ground state (38 atoms, 48 k-points, 128-point k-mesh for the field's response in a reduced basis, spin-polarised): 4.2 h on 32 vCPUs (Intel Xeon).", "Together these used 373 vCPU-hours."]}}